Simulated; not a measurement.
{"formula": "Y6AsP5", "space_group": "C2/m", "property": "band gap", "method": {"name": "HSE06, without phonons or spin–orbit coupling", "program": "dft", "known_error": "In our tests HSE06 closed several narrow gaps, of up to 0.3 eV, and an optical one of 0.75 eV. A zero can also be false where the real crystal has a lower symmetry."}, "values": {"band_gap_eV": 0.0}, "structure": {"cell": {"a": 6.991, "b": 12.108, "c": 6.987, "beta": 109.47}, "sites": [["Y", "4i", 0.2531, 0, 0.748], ["Y", "8j", 0.2475, 0.3315, 0.7481], ["As", "2a", 0, 0, 0], ["P", "2d", 0, 0.5, 0.5], ["P", "4g", 0, 0.3333, 0], ["P", "4h", 0, 0.166, 0.5]], "relaxed_in": "r²SCAN", "starting_structure": "a calculated one from the Alexandria database"}, "ground_state": {"method": "r²SCAN", "program": "dft", "energy_above_hull_meV_per_atom": 2, "band_gap_eV": 0.0, "magnetic_order": "none"}, "notes_on_the_results": {"notes": ["The valence and conduction bands overlap, by at least 0.40 eV."]}, "run_times": {"this_property": ["HSE06 single point with band energies (12 atoms, 4×4×4 k-mesh, bands at 3 k-points): 30 s on 16 vCPUs (AMD EPYC)."]}}